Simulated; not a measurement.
{"formula": "Li4GeRuO6", "space_group": "C2", "property": "orbital make-up of the electronic states", "method": {"name": "r²SCAN, with Löwdin's projections of the states", "program": "our DFT code", "known_error": "In our tests on 61 crystals, our DFT code and VASP agreed within 0.05 eV on a centre and 1 point on a share nine times in ten, but another choice of orbitals often changes a share by 10 to 60% of itself, and typically moves a centre by 0.1 eV, or by 0.3 for an early metal's d and 0.7 for a metal's p."}, "notes": ["Our DFT code projects the states on free atoms' orbitals, made orthogonal by Löwdin's method, and our own script averages over energy, so counts and shares are approximate.", "A shell's centre is the mean energy of the middle 80% of its filled states, over all its element's atoms, and its marks are the means around their 10% and 90% points. Its count includes its share of the bonds, so a formally empty shell has one too.", "What a shell has below the lowest energy that is counted, as in the 2s bands of N, O and F, is left out, so its count can be short.", "Energies are from the valence-band top, and states are counted down to −12 eV, or −17 for Ge 4s. A shell may have gaps between its marks, so its centre is a mean and needn't be a level. Weight in a distant band can pull a mark far out, and the centre too.", "The shares of the highest filled and the lowest empty state are means over any states that are degenerate with them. Those within 0.3 eV can differ, since a flatter band nearby can outweigh that state.", "The rest of the states lies in shells that aren't named, such as most elements' outer s, or in no orbital, as between the atoms. Most metals' empty p shells aren't projected on, so their neighbours' counts and shares take in part of that weight.", "The remaining notes are on the crystal's structure and ground state.", "r²SCAN can choose the wrong magnetic order, or give one to a crystal that really has none."], "caution": "The crystal's structure or ground state is in some doubt; see the notes after the results.", "structure": {"cell": {"a": 5.071, "b": 8.764, "c": 5.059, "beta": 109.91}, "sites": [["Li", "2a", 0, 0, 0], ["Li", "2a", 0, 0.3255, 0], ["Li", "2a", 0, 0.6625, 0], ["Li", "2b", 0, 0.1628, 0.5], ["Ge", "2b", 0, 0.4955, 0.5], ["Ru", "2b", 0, 0.8297, 0.5], ["O", "4c", 0.2191, 0.6553, 0.7291], ["O", "4c", 0.2344, 0.4876, 0.276], ["O", "4c", 0.2447, 0.3447, 0.727]], "relaxed_in": "r²SCAN", "starting_structure": "a calculated one from the Open Quantum Materials Database"}, "values": {"filled_shells": {"Ge 4s": {"electrons_per_atom": 0.6, "centre_eV": -8.85, "lower_mark_eV": -9.3, "upper_mark_eV": -4.2}, "Ge 4p": {"electrons_per_atom": 0.9, "centre_eV": -6.42, "lower_mark_eV": -7.4, "upper_mark_eV": -3.9}, "Ru 4d": {"electrons_per_atom": 5.9, "centre_eV": -3.95, "lower_mark_eV": -7.2, "upper_mark_eV": -0.5}, "O 2p": {"electrons_per_atom": 5.1, "centre_eV": -4.36, "lower_mark_eV": -7.1, "upper_mark_eV": -2.5}}, "shares_within_0.3_eV_of_the_valence_band_top_percent": {"Ru 4d": 68, "O 2p": 28, "Ge 4s": 1, "Ge 4p": 1, "the rest": 2}, "shares_within_0.3_eV_of_the_conduction_band_bottom_percent": {"Ru 4d": 70, "O 2p": 25, "Ge 4s": 2, "the rest": 2}, "shares_of_the_highest_filled_state_percent": {"Ru 4d": 67, "O 2p": 30, "Ge 4p": 1, "the rest": 2}, "shares_of_the_lowest_empty_state_percent": {"Ru 4d": 68, "O 2p": 26, "Ge 4s": 4, "the rest": 2}, "other_spins_edge_below_the_valence_band_top_eV": 0.67, "other_spins_edge_above_the_conduction_band_bottom_eV": 2.32, "top_and_bottom_have_opposite_spins": false}, "ground_state": {"method": "r²SCAN", "program": "our DFT code", "energy_above_hull_meV_per_atom": 12, "magnetic_order": "ferromagnetic", "kind_of_order_is_decided_in_this_method": false}, "notes_on_the_results": {"notes": ["The remaining notes are on the crystal's structure and ground state.", "The magnetic order is undecided, since the lowest states are too close to rank with confidence.", "The gap depends on the order: in r²SCAN and on the same k-points, another state, with opposed spins and no net moment, has a gap that is 0.10 eV wider.", "Without a U, the gap in r²SCAN of a compound with moments on an open d shell can be several times too narrow.", "The ground state leaves out spin–orbit coupling, which is strong on Ru, and can change or remove the moments, and with them the order and any gap."]}, "run_times": {"this_property": ["Our DFT code, r²SCAN single point with density of states (12 atoms, 294 k-points, 2,028-point k-mesh for the density of states, spin-polarised): 1.9 min on 16 vCPUs (Intel Xeon)."]}}